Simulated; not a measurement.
{"series": "On β-ZrF₄(-111), GaL₃ hands one L to one Zr atom, and leaves with one of the surface's halogen atoms", "what_changes": "the ligand L", "about": "These values are gathered from the members' own records, and the series may have further members that aren't given here. A pair of members is compared in the methods that have both. The methods disagree on it if two put it in opposite orders, each by more than any stated margin, and it's otherwise too close to tell if one is within that margin. Signs are counted likewise. A percentage is null where the mean size is within the margin. Agreement between methods doesn't show that they're right.", "quantities": [{"quantity": "the barrier from the lowest earlier minimum on the surface to the saddle, in eV", "methods_and_checks": ["A model of a step in thermal atomic layer etching. Materials and reagents are varied systematically, so this pair needn't be a known or workable etch. A star marks what is bound to the surface. Each gas is the one written molecule, though some would condense or form dimers, as those of Al and Ga do strongly. Plane-wave PAW DFT on slabs in the DFT code, with no zero-point terms. A learned potential proposed the structures, r²SCAN+rVV10 converged them, and any other method is a single point on those. This sort missed our check against the temperatures at which chlorosilanes begin to exchange Cl for F on fluoride powders, which tests only an order. Over 14 cases, the path's highest point over the free reagent in r²SCAN+rVV10 put 16 of 22 like pairs (73%) in the measured order, where the mark was 75% and chance gives 50%. No other reagent or sort of surface was tested. Si(CH₃)₄, which doesn't react, lay above SiCl₄ on 5 of the 5 fluorides that have both values, where the mark was 5 of 6. No single step's measured barrier was found. RPBE has no dispersion term, so can put a state that dispersion binds, as it does a large adsorbed molecule, far too high. The methods' agreement is therefore also counted without it. A search with twice the effort and another seed led DFT to a highest saddle or a product over 0.1 eV lower in 8 of 28 repeated cases (by up to 1.19 eV), and to another sort of outcome in 3. On bare oxides alone, it found a lower one in 4 of 7. "], "members": [{"member": "CH₃", "note": "F* + Ga(CH₃)₃ → CH₃* + GaF(CH₃)₂. Ga goes to a terminal F of the same Zr atom. The Ga–F bond is already made at the path's start, and its forming may have a barrier. In r²SCAN+rVV10 this path's own products lie 1.3 eV above the saddle.", "r²SCAN+rVV10": 0.4, "HSE06-D3(BJ)": 0.57, "rev-vdW-DF2": 0.53, "RPBE": 0.74, "ωB97M-V": 0.44}, {"member": "Cl", "note": "F* + GaCl₃ → Cl* + GaFCl₂. Ga goes to a terminal F of the same Zr atom. The Ga–F bond is already made at the path's start, and its forming may have a barrier. In r²SCAN+rVV10 this path's own products lie 1.2 eV above the saddle. Its own record lists a doubt. It counts from the gas bound at another site.", "r²SCAN+rVV10": 0.62, "HSE06-D3(BJ)": 0.72, "rev-vdW-DF2": 0.65, "RPBE": 0.46, "ωB97M-V": 0.66}, {"member": "NMe₂", "note": "F* + Ga(NMe₂)₃ → NMe₂* + GaF(NMe₂)₂. NMe₂ is dimethylamide. Ga goes to a terminal F of the same Zr atom. The Ga–F bond is already made at the path's start, and its forming may have a barrier. In r²SCAN+rVV10 this path's own products lie 1.4 eV above the saddle.", "r²SCAN+rVV10": 0.71, "HSE06-D3(BJ)": 0.82, "rev-vdW-DF2": 0.8, "RPBE": 1.05}], "agreement": {"margin": 0.03, "all methods but RPBE": {"on_each_member's_sign": {"agree": 3, "disagree": 0}, "on_each_pair's_order": {"agree": 3, "disagree": 0}}, "all methods": {"on_each_member's_sign": {"agree": 3, "disagree": 0}, "on_each_pair's_order": {"agree": 2, "disagree": 1}}, "HSE06-D3(BJ) against r²SCAN+rVV10": {"on_each_member's_sign": {"agree": 3, "disagree": 0}, "on_each_pair's_order": {"agree": 3, "disagree": 0}, "mean_difference": 0.127, "mean_absolute_difference_as_percent_of_the_mean_size": 22.0, "mean_absolute_difference_in_changes_between_members_as_percent_of_their_mean_size": 22.6}, "rev-vdW-DF2 against r²SCAN+rVV10": {"on_each_member's_sign": {"agree": 3, "disagree": 0}, "on_each_pair's_order": {"agree": 3, "disagree": 0}, "mean_difference": 0.0833, "mean_absolute_difference_as_percent_of_the_mean_size": 14.5, "mean_absolute_difference_in_changes_between_members_as_percent_of_their_mean_size": 32.3}, "ωB97M-V against r²SCAN+rVV10": {"on_each_member's_sign": {"agree": 2, "disagree": 0}, "on_each_pair's_order": {"agree": 1, "disagree": 0}, "mean_difference": 0.04, "mean_absolute_difference_as_percent_of_the_mean_size": 7.8, "mean_absolute_difference_in_changes_between_members_as_percent_of_their_mean_size": 0.0}, "RPBE against r²SCAN+rVV10": {"on_each_member's_sign": {"agree": 3, "disagree": 0}, "on_each_pair's_order": {"agree": 2, "disagree": 1}, "mean_difference": 0.173, "mean_absolute_difference_as_percent_of_the_mean_size": 48.6, "mean_absolute_difference_in_changes_between_members_as_percent_of_their_mean_size": 161.3}}}, {"quantity": "the largest rise on the whole way from the reactants to the products, any desorption included, in eV", "methods_and_checks": ["A model of a step in thermal atomic layer etching. Materials and reagents are varied systematically, so this pair needn't be a known or workable etch. A star marks what is bound to the surface. Each gas is the one written molecule, though some would condense or form dimers, as those of Al and Ga do strongly. Plane-wave PAW DFT on slabs in the DFT code, with no zero-point terms. A learned potential proposed the structures, r²SCAN+rVV10 converged them, and any other method is a single point on those. This sort missed our check against the temperatures at which chlorosilanes begin to exchange Cl for F on fluoride powders, which tests only an order. Over 14 cases, the path's highest point over the free reagent in r²SCAN+rVV10 put 16 of 22 like pairs (73%) in the measured order, where the mark was 75% and chance gives 50%. No other reagent or sort of surface was tested. Si(CH₃)₄, which doesn't react, lay above SiCl₄ on 5 of the 5 fluorides that have both values, where the mark was 5 of 6. No single step's measured barrier was found. RPBE has no dispersion term, so can put a state that dispersion binds, as it does a large adsorbed molecule, far too high. The methods' agreement is therefore also counted without it. A search with twice the effort and another seed led DFT to a highest saddle or a product over 0.1 eV lower in 8 of 28 repeated cases (by up to 1.19 eV), and to another sort of outcome in 3. On bare oxides alone, it found a lower one in 4 of 7. "], "members": [{"member": "CH₃", "note": "F* + Ga(CH₃)₃ → CH₃* + GaF(CH₃)₂. Ga goes to a terminal F of the same Zr atom. The Ga–F bond is already made at the path's start, and its forming may have a barrier. In r²SCAN+rVV10 this path's own products lie 1.3 eV above the saddle. In r²SCAN+rVV10 it is the leaving molecule's desorption (with any later settling of the surface), after the exchange, from the most strongly bound state that a separate search found, into which no path was calculated. Along the path alone it's 1.74 eV.", "r²SCAN+rVV10": 1.99, "HSE06-D3(BJ)": 1.85, "rev-vdW-DF2": 1.62, "RPBE": 1.17, "ωB97M-V": 1.97}, {"member": "Cl", "note": "F* + GaCl₃ → Cl* + GaFCl₂. Ga goes to a terminal F of the same Zr atom. The Ga–F bond is already made at the path's start, and its forming may have a barrier. In r²SCAN+rVV10 this path's own products lie 1.2 eV above the saddle. Its own record lists a doubt. It counts from the gas bound at another site.", "r²SCAN+rVV10": 1.8, "HSE06-D3(BJ)": 1.75, "rev-vdW-DF2": 1.42, "RPBE": 0.87, "ωB97M-V": 1.82}, {"member": "NMe₂", "note": "F* + Ga(NMe₂)₃ → NMe₂* + GaF(NMe₂)₂. NMe₂ is dimethylamide. Ga goes to a terminal F of the same Zr atom. The Ga–F bond is already made at the path's start, and its forming may have a barrier. In r²SCAN+rVV10 this path's own products lie 1.4 eV above the saddle.", "r²SCAN+rVV10": 2.11, "HSE06-D3(BJ)": 1.91, "rev-vdW-DF2": 1.7, "RPBE": 1.14}], "agreement": {"margin": 0.03, "all methods but RPBE": {"on_each_member's_sign": {"agree": 3, "disagree": 0}, "on_each_pair's_order": {"agree": 3, "disagree": 0}}, "all methods": {"on_each_member's_sign": {"agree": 3, "disagree": 0}, "on_each_pair's_order": {"agree": 2, "disagree": 0, "too_close_to_tell": 1}}, "HSE06-D3(BJ) against r²SCAN+rVV10": {"on_each_member's_sign": {"agree": 3, "disagree": 0}, "on_each_pair's_order": {"agree": 3, "disagree": 0}, "mean_difference": -0.13, "mean_absolute_difference_as_percent_of_the_mean_size": 6.6, "mean_absolute_difference_in_changes_between_members_as_percent_of_their_mean_size": 48.4}, "rev-vdW-DF2 against r²SCAN+rVV10": {"on_each_member's_sign": {"agree": 3, "disagree": 0}, "on_each_pair's_order": {"agree": 3, "disagree": 0}, "mean_difference": -0.387, "mean_absolute_difference_as_percent_of_the_mean_size": 19.7, "mean_absolute_difference_in_changes_between_members_as_percent_of_their_mean_size": 12.9}, "ωB97M-V against r²SCAN+rVV10": {"on_each_member's_sign": {"agree": 2, "disagree": 0}, "on_each_pair's_order": {"agree": 1, "disagree": 0}, "mean_difference": 0.0, "mean_absolute_difference_as_percent_of_the_mean_size": 1.1, "mean_absolute_difference_in_changes_between_members_as_percent_of_their_mean_size": 21.1}, "RPBE against r²SCAN+rVV10": {"on_each_member's_sign": {"agree": 3, "disagree": 0}, "on_each_pair's_order": {"agree": 2, "disagree": 0, "too_close_to_tell": 1}, "mean_difference": -0.907, "mean_absolute_difference_as_percent_of_the_mean_size": 46.1, "mean_absolute_difference_in_changes_between_members_as_percent_of_their_mean_size": 48.4}}}, {"quantity": "the saddle's energy from the gas, in eV", "methods_and_checks": ["A model of a step in thermal atomic layer etching. Materials and reagents are varied systematically, so this pair needn't be a known or workable etch. A star marks what is bound to the surface. Each gas is the one written molecule, though some would condense or form dimers, as those of Al and Ga do strongly. Plane-wave PAW DFT on slabs in the DFT code, with no zero-point terms. A learned potential proposed the structures, r²SCAN+rVV10 converged them, and any other method is a single point on those. This sort missed our check against the temperatures at which chlorosilanes begin to exchange Cl for F on fluoride powders, which tests only an order. Over 14 cases, the path's highest point over the free reagent in r²SCAN+rVV10 put 16 of 22 like pairs (73%) in the measured order, where the mark was 75% and chance gives 50%. No other reagent or sort of surface was tested. Si(CH₃)₄, which doesn't react, lay above SiCl₄ on 5 of the 5 fluorides that have both values, where the mark was 5 of 6. No single step's measured barrier was found. RPBE has no dispersion term, so can put a state that dispersion binds, as it does a large adsorbed molecule, far too high. The methods' agreement is therefore also counted without it. A search with twice the effort and another seed led DFT to a highest saddle or a product over 0.1 eV lower in 8 of 28 repeated cases (by up to 1.19 eV), and to another sort of outcome in 3. On bare oxides alone, it found a lower one in 4 of 7. "], "members": [{"member": "CH₃", "note": "F* + Ga(CH₃)₃ → CH₃* + GaF(CH₃)₂. Ga goes to a terminal F of the same Zr atom. The Ga–F bond is already made at the path's start, and its forming may have a barrier. In r²SCAN+rVV10 this path's own products lie 1.3 eV above the saddle.", "r²SCAN+rVV10": -0.22, "HSE06-D3(BJ)": -0.08, "rev-vdW-DF2": 0.06, "RPBE": 0.97, "ωB97M-V": -0.18}, {"member": "Cl", "note": "F* + GaCl₃ → Cl* + GaFCl₂. Ga goes to a terminal F of the same Zr atom. The Ga–F bond is already made at the path's start, and its forming may have a barrier. In r²SCAN+rVV10 this path's own products lie 1.2 eV above the saddle. Its own record lists a doubt.", "r²SCAN+rVV10": -0.56, "HSE06-D3(BJ)": -0.41, "rev-vdW-DF2": -0.14, "RPBE": 0.87, "ωB97M-V": -0.49}, {"member": "NMe₂", "note": "F* + Ga(NMe₂)₃ → NMe₂* + GaF(NMe₂)₂. NMe₂ is dimethylamide. Ga goes to a terminal F of the same Zr atom. The Ga–F bond is already made at the path's start, and its forming may have a barrier. In r²SCAN+rVV10 this path's own products lie 1.4 eV above the saddle.", "r²SCAN+rVV10": -1.35, "HSE06-D3(BJ)": -1.03, "rev-vdW-DF2": -0.82, "RPBE": 1.14}], "agreement": {"margin": 0.03, "all methods but RPBE": {"on_each_member's_sign": {"agree": 2, "disagree": 1}, "on_each_pair's_order": {"agree": 3, "disagree": 0}}, "all methods": {"on_each_member's_sign": {"agree": 0, "disagree": 3}, "on_each_pair's_order": {"agree": 1, "disagree": 2}}, "HSE06-D3(BJ) against r²SCAN+rVV10": {"on_each_member's_sign": {"agree": 3, "disagree": 0}, "on_each_pair's_order": {"agree": 3, "disagree": 0}, "mean_difference": 0.203, "mean_absolute_difference_as_percent_of_the_mean_size": 28.6, "mean_absolute_difference_in_changes_between_members_as_percent_of_their_mean_size": 15.9}, "rev-vdW-DF2 against r²SCAN+rVV10": {"on_each_member's_sign": {"agree": 2, "disagree": 1}, "on_each_pair's_order": {"agree": 3, "disagree": 0}, "mean_difference": 0.41, "mean_absolute_difference_as_percent_of_the_mean_size": 57.7, "mean_absolute_difference_in_changes_between_members_as_percent_of_their_mean_size": 22.1}, "ωB97M-V against r²SCAN+rVV10": {"on_each_member's_sign": {"agree": 2, "disagree": 0}, "on_each_pair's_order": {"agree": 1, "disagree": 0}, "mean_difference": 0.055, "mean_absolute_difference_as_percent_of_the_mean_size": 14.1, "mean_absolute_difference_in_changes_between_members_as_percent_of_their_mean_size": 8.8}, "RPBE against r²SCAN+rVV10": {"on_each_member's_sign": {"agree": 0, "disagree": 3}, "on_each_pair's_order": {"agree": 1, "disagree": 2}, "mean_difference": 1.7, "mean_absolute_difference_as_percent_of_the_mean_size": 239.9, "mean_absolute_difference_in_changes_between_members_as_percent_of_their_mean_size": 115.0}}}, {"quantity": "the adsorption energy, in eV", "methods_and_checks": ["A model of a step in thermal atomic layer etching. Materials and reagents are varied systematically, so this pair needn't be a known or workable etch. A star marks what is bound to the surface. Each gas is the one written molecule, though some would condense or form dimers, as those of Al and Ga do strongly. Plane-wave PAW DFT on slabs in the DFT code, with no zero-point terms. A learned potential proposed the structures, r²SCAN+rVV10 converged them, and any other method is a single point on those. This sort missed our check against the temperatures at which chlorosilanes begin to exchange Cl for F on fluoride powders, which tests only an order. Over 14 cases, the path's highest point over the free reagent in r²SCAN+rVV10 put 16 of 22 like pairs (73%) in the measured order, where the mark was 75% and chance gives 50%. No other reagent or sort of surface was tested. Si(CH₃)₄, which doesn't react, lay above SiCl₄ on 5 of the 5 fluorides that have both values, where the mark was 5 of 6. No single step's measured barrier was found. RPBE has no dispersion term, so can put a state that dispersion binds, as it does a large adsorbed molecule, far too high. The methods' agreement is therefore also counted without it. A search with twice the effort and another seed led DFT to a highest saddle or a product over 0.1 eV lower in 8 of 28 repeated cases (by up to 1.19 eV), and to another sort of outcome in 3. On bare oxides alone, it found a lower one in 4 of 7. "], "members": [{"member": "CH₃", "note": "F* + Ga(CH₃)₃ → CH₃* + GaF(CH₃)₂.", "r²SCAN+rVV10": -0.62, "HSE06-D3(BJ)": -0.65, "rev-vdW-DF2": -0.47, "RPBE": 0.23, "ωB97M-V": -0.62}, {"member": "Cl", "note": "F* + GaCl₃ → Cl* + GaFCl₂. The gas is bound as an adduct, by its Ga to the surface's F. Its own record lists a doubt.", "r²SCAN+rVV10": -1.18, "HSE06-D3(BJ)": -1.13, "rev-vdW-DF2": -0.79, "RPBE": 0.41, "ωB97M-V": -1.16}, {"member": "NMe₂", "note": "F* + Ga(NMe₂)₃ → NMe₂* + GaF(NMe₂)₂. NMe₂ is dimethylamide. The gas is bound as an adduct, by its Ga to the surface's F.", "r²SCAN+rVV10": -2.06, "HSE06-D3(BJ)": -1.86, "rev-vdW-DF2": -1.62, "RPBE": 0.09}], "agreement": {"margin": 0.03, "all methods but RPBE": {"on_each_member's_sign": {"agree": 3, "disagree": 0}, "on_each_pair's_order": {"agree": 3, "disagree": 0}}, "all methods": {"on_each_member's_sign": {"agree": 0, "disagree": 3}, "on_each_pair's_order": {"agree": 2, "disagree": 1}}, "HSE06-D3(BJ) against r²SCAN+rVV10": {"on_each_member's_sign": {"agree": 3, "disagree": 0}, "on_each_pair's_order": {"agree": 3, "disagree": 0}, "mean_difference": 0.0733, "mean_absolute_difference_as_percent_of_the_mean_size": 7.3, "mean_absolute_difference_in_changes_between_members_as_percent_of_their_mean_size": 16.0}, "rev-vdW-DF2 against r²SCAN+rVV10": {"on_each_member's_sign": {"agree": 3, "disagree": 0}, "on_each_pair's_order": {"agree": 3, "disagree": 0}, "mean_difference": 0.327, "mean_absolute_difference_as_percent_of_the_mean_size": 25.4, "mean_absolute_difference_in_changes_between_members_as_percent_of_their_mean_size": 20.1}, "ωB97M-V against r²SCAN+rVV10": {"on_each_member's_sign": {"agree": 2, "disagree": 0}, "on_each_pair's_order": {"agree": 1, "disagree": 0}, "mean_difference": 0.01, "mean_absolute_difference_as_percent_of_the_mean_size": 1.1, "mean_absolute_difference_in_changes_between_members_as_percent_of_their_mean_size": 3.6}, "RPBE against r²SCAN+rVV10": {"on_each_member's_sign": {"agree": 0, "disagree": 3}, "on_each_pair's_order": {"agree": 2, "disagree": 1}, "mean_difference": 1.53, "mean_absolute_difference_as_percent_of_the_mean_size": 118.9, "mean_absolute_difference_in_changes_between_members_as_percent_of_their_mean_size": 90.3}}}, {"quantity": "the reaction energy, in eV", "methods_and_checks": ["A model of a step in thermal atomic layer etching. Materials and reagents are varied systematically, so this pair needn't be a known or workable etch. A star marks what is bound to the surface. Each gas is the one written molecule, though some would condense or form dimers, as those of Al and Ga do strongly. Plane-wave PAW DFT on slabs in the DFT code, with no zero-point terms. A learned potential proposed the structures, r²SCAN+rVV10 converged them, and any other method is a single point on those. This sort missed our check against the temperatures at which chlorosilanes begin to exchange Cl for F on fluoride powders, which tests only an order. Over 14 cases, the path's highest point over the free reagent in r²SCAN+rVV10 put 16 of 22 like pairs (73%) in the measured order, where the mark was 75% and chance gives 50%. No other reagent or sort of surface was tested. Si(CH₃)₄, which doesn't react, lay above SiCl₄ on 5 of the 5 fluorides that have both values, where the mark was 5 of 6. No single step's measured barrier was found. RPBE has no dispersion term, so can put a state that dispersion binds, as it does a large adsorbed molecule, far too high. The methods' agreement is therefore also counted without it. A search with twice the effort and another seed led DFT to a highest saddle or a product over 0.1 eV lower in 8 of 28 repeated cases (by up to 1.19 eV), and to another sort of outcome in 3. On bare oxides alone, it found a lower one in 4 of 7. "], "members": [{"member": "CH₃", "note": "F* + Ga(CH₃)₃ → CH₃* + GaF(CH₃)₂.", "r²SCAN+rVV10": 1.09, "HSE06-D3(BJ)": 1.1, "rev-vdW-DF2": 1.1, "RPBE": 1.17, "ωB97M-V": 1.12}, {"member": "Cl", "note": "F* + GaCl₃ → Cl* + GaFCl₂. Its own record lists a doubt.", "r²SCAN+rVV10": 0.62, "HSE06-D3(BJ)": 0.62, "rev-vdW-DF2": 0.63, "RPBE": 0.68, "ωB97M-V": 0.66}, {"member": "NMe₂", "note": "F* + Ga(NMe₂)₃ → NMe₂* + GaF(NMe₂)₂. NMe₂ is dimethylamide.", "r²SCAN+rVV10": 0.06, "HSE06-D3(BJ)": 0.05, "rev-vdW-DF2": 0.08, "RPBE": 0.17}], "agreement": {"margin": 0.03, "all methods but RPBE": {"on_each_member's_sign": {"agree": 3, "disagree": 0}, "on_each_pair's_order": {"agree": 3, "disagree": 0}}, "all methods": {"on_each_member's_sign": {"agree": 3, "disagree": 0}, "on_each_pair's_order": {"agree": 3, "disagree": 0}}, "HSE06-D3(BJ) against r²SCAN+rVV10": {"on_each_member's_sign": {"agree": 3, "disagree": 0}, "on_each_pair's_order": {"agree": 3, "disagree": 0}, "mean_difference": 0.0, "mean_absolute_difference_as_percent_of_the_mean_size": 1.1, "mean_absolute_difference_in_changes_between_members_as_percent_of_their_mean_size": 1.9}, "rev-vdW-DF2 against r²SCAN+rVV10": {"on_each_member's_sign": {"agree": 3, "disagree": 0}, "on_each_pair's_order": {"agree": 3, "disagree": 0}, "mean_difference": 0.0133, "mean_absolute_difference_as_percent_of_the_mean_size": 2.3, "mean_absolute_difference_in_changes_between_members_as_percent_of_their_mean_size": 1.0}, "ωB97M-V against r²SCAN+rVV10": {"on_each_member's_sign": {"agree": 2, "disagree": 0}, "on_each_pair's_order": {"agree": 1, "disagree": 0}, "mean_difference": 0.035, "mean_absolute_difference_as_percent_of_the_mean_size": 4.1, "mean_absolute_difference_in_changes_between_members_as_percent_of_their_mean_size": 2.1}, "RPBE against r²SCAN+rVV10": {"on_each_member's_sign": {"agree": 3, "disagree": 0}, "on_each_pair's_order": {"agree": 3, "disagree": 0}, "mean_difference": 0.0833, "mean_absolute_difference_as_percent_of_the_mean_size": 14.1, "mean_absolute_difference_in_changes_between_members_as_percent_of_their_mean_size": 4.9}}}]}